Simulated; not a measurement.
{"formula": "Rb2LiTiF6", "space_group": "Immm", "property": "magnetic ground state among collinear orders", "method": {"name": "r²SCAN+U (U = 1.4 eV on Ti)", "program": "dft", "known_error": "On oxides and halides with a U in our tests, it told rightly whether a magnet has a net moment or is an antiferromagnet in 158 of 184, missed measured ordered moments by 0.3 μB on average, and gave an order to 10 of 11 that really have none. Its competing phases and elements may have used any of our builds. Put on one zero, their energies agreed within 0.13 meV per atom in nine of ten, but about one magnetic run in fifty ended in another state."}, "notes": ["The moments are spins alone, and a site's is that within a sphere whose radius is about 0.4 of its atom's shortest bond.", "In our tests on five chlorides and bromides, the gap in r²SCAN with a U was up to 1.5 eV too narrow. We have tested no fluoride, whose gap may be several eV too narrow.", "A U can give moments to a compound with one d electron that really has none, as it does the metal SrVO₃, and VO₂, whose ions really pair.", "With a U, an order of the d orbitals can distort a crystal far more than it really does."], "caution": "Some of these results are doubtful; see the notes after them.", "values": {"magnetic_order": "ferromagnetic", "kind_of_order_is_decided_in_this_method": false, "net_moment_μB_per_formula_unit": 1.0, "magnetisation_T": 0.083, "site_moments_μB": {"Ti": 0.72}}, "structure": {"cell": {"a": 5.781, "b": 5.873, "c": 8.274}, "sites": [["Rb", "4i", 0, 0, 0.2517], ["Li", "2b", 0, 0.5, 0.5], ["Ti", "2d", 0.5, 0, 0.5], ["F", "4j", 0.5, 0, 0.2559], ["F", "8n", 0.237, 0.2573, 0]], "relaxed_in": "r²SCAN+U (U = 1.4 eV on Ti)", "starting_structure": "a calculated one from the Materials Project"}, "ground_state": {"method": "r²SCAN+U", "program": "dft", "energy_above_hull_meV_per_atom": 0}, "notes_on_the_results": {"notes": ["The lowest orders that were compared lie within 1 meV per magnetic atom of each other, so in this method the crystal would order only below about 10 K, if at all, unless other pairs of spins couple more strongly.", "The crystal's structure is within 0.1 Å of space group Fm-3m.", "The crystal's relaxation began in space group Fm-3m with 10 atoms in the primitive cell, and didn't keep that symmetry.", "The magnetic order is undecided, since the lowest states are too close to rank with confidence. One of them has opposed spins and no net moment, and the values are for another.", "This is the lowest state found from six collinear starts. With the full k-points, and relaxed only where that promised a gain, the best other state, in which the share of Ti–Ti pairs that are opposed is none at 5.78 Å, all at 5.84 Å and none at 5.87 Å, lies within 0.1 meV per Ti of it. The gap depends on the order: in r²SCAN+U and on the same k-points, another state, with opposed spins and no net moment, has a gap that is 0.07 eV wider.", "The electrons with a U may settle in several states, and this is the lowest that a search found in this cell. The orbitals with a U have less symmetry than the starting structure, and the atoms were free to follow. A run that starts from free atoms' orbitals, with high parallel spins, ends instead in a metal. That lies 65 meV per atom above the lowest state that a search of the orbitals finds, with both on a starting guess that a learned potential had relaxed and DFT hadn't."]}}